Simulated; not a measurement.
{"formula": "MnAu8Zn5", "space_group": "I-4", "property": "relaxed structure and formation energy", "method": {"name": "r²SCAN", "program": "dft", "known_error": "On magnetic metals in our tests, it missed measured formation enthalpies by 0.08 eV per atom and volumes by 2% on average. Its competing phases and elements may have used any of our builds. Put on one zero, their energies agreed within 0.13 meV per atom in nine of ten, but about one magnetic run in fifty ended in another state."}, "notes": ["A learned potential took the relaxation's first steps, and DFT finished it. No distortion of lower symmetry was looked for, except any that an order of spins or orbitals brings, so the crystal may be unstable against one.", "The values with spin–orbit coupling rest on a further run, with no atom moved and the spins started along c. All the others leave it out.", "The hull is built from a list of measured and predicted phases of these elements, in the same method. Most of those were relaxed by a learned potential and then loosely by DFT, which in a few left the potential's cell as it was.", "In our tests the cohesive energies of 22 transition metals missed by 0.4 eV per atom on average, and a compound carries its elements' errors in proportion.", "The states at the Fermi level are averaged over about 0.1 eV.", "A label such as Au1 counts that element's sites, in the structure's order.", "The formation energy is relative to antiferromagnetic δ-Mn (lower in r²SCAN than its usual form), fcc Au and hcp Zn.", "Our list of phases has no other structure of this formula, so none was compared.", "r²SCAN can give a metal moments that are too large, or that the real one lacks, and can choose the wrong order."], "values": {"formation_energy_eV_per_atom": -0.144, "energy_above_hull_meV_per_atom": 91, "cohesive_energy_eV_per_atom": 2.86, "band_gap_eV": 0.0, "states_at_fermi_level_per_eV_per_atom": 0.28, "unenhanced_sommerfeld_coefficient_mJ_per_K2_per_mol_of_atoms": 0.66, "density_g_per_cm3": 13.66, "volume_Å3_per_atom": 17.0, "magnetic_order": "antiferromagnetic", "kind_of_order_is_decided_in_this_method": true, "net_moment_μB_per_formula_unit": 0.0, "formation_energy_with_spin_orbit_eV_per_atom": -0.147, "band_gap_with_spin_orbit_eV": 0.0, "states_at_fermi_level_with_spin_orbit_per_eV_per_atom": 0.29, "dimensions_of_bonding": 3, "is_polar": false, "nearest_neighbours_Å": {"Au–Zn": 2.6, "Mn–Au": 2.7}, "neighbours": {"Mn": "8 Au (4 at 2.70 and 4 at 2.86 Å)", "Au1": "5 Zn at 2.69 to 2.82 Å, 4 Au at 2.83 to 3.06 Å and 1 Mn at 2.86 Å", "Au2": "5 Zn at 2.60 to 2.72 Å, 1 Mn at 2.70 Å and 4 Au at 2.90 to 3.06 Å", "Zn1": "8 Au (4 at 2.60 and 4 at 2.69 Å)", "Zn2": "8 Au at 2.63 to 2.82 Å"}, "shortest_distances_of_other_pairs_Å": {"Zn–Zn": 3.23, "Mn–Zn": 3.6}, "lowest_mixture_of_other_formulas": [{"formula": "AuZn", "space_group": "P2_13", "share_of_atoms": 0.5, "formation_energy_eV_per_atom": -0.232, "structure_is_by_analogy": true}, {"formula": "Au5Zn3", "space_group": "Ibam", "share_of_atoms": 0.286, "formation_energy_eV_per_atom": -0.192, "structure_is_from": "the Materials Project"}, {"formula": "MnAu2", "space_group": "I4/mmm", "share_of_atoms": 0.214, "formation_energy_eV_per_atom": -0.299, "structure_is_from": "the Materials Project"}], "energy_above_that_mixture_meV_per_atom": 91}, "structure": {"cell": {"a": 7.772, "c": 7.881}, "sites": [["Mn", "2a", 0, 0, 0], ["Au", "8g", 0.0705, 0.1675, 0.3154], ["Au", "8g", 0.0952, 0.3341, 0.9798], ["Zn", "2c", 0, 0.5, 0.25], ["Zn", "8g", 0.1263, 0.2743, 0.6531]], "relaxed_in": "r²SCAN", "before_relaxation": {"source": "a calculated one from the Alexandria database", "space_group": "I-4", "cell": {"a": 7.837, "c": 7.986}, "sites": [["Mn", "2a", 0, 0, 0], ["Au", "8g", 0.0713, 0.1678, 0.3156], ["Au", "8g", 0.0927, 0.3312, 0.9793], ["Zn", "2c", 0, 0.5, 0.25], ["Zn", "8g", 0.1251, 0.2739, 0.652]]}}, "notes_on_the_results": {"notes": ["The AuZn in the mixture lies 10 meV per atom below a measured form, which is in space group Pm-3m (COD 1510322)."]}, "run_times": {"relaxation_and_ground_state": ["The learned potential PET-OMat, first guess at the structure, which DFT may not use (14 atoms): 9 s on 4 vCPUs (AMD EPYC).", "r²SCAN single point (14 atoms, 32 k-points, spin-polarised): 27 s on 4 vCPUs (Intel Xeon).", "r²SCAN single point, 5 runs (spin-polarised): from 9 s (14 atoms, 192 k-points, light settings) to 72 s (28 atoms, 250 k-points) on 16 vCPUs, summing to 4.1 min.", "r²SCAN relaxation (14 atoms, 192 k-points, spin-polarised, 5 steps): 38 s on 16 vCPUs (Intel Xeon).", "r²SCAN single point with band energies (28 atoms, 250 k-points, bands at 71 k-points, spin-polarised): 2.8 min on 16 vCPUs (Intel Xeon).", "r²SCAN single point with density of states (28 atoms, 54 k-points, 432-point k-mesh for the density of states, spin-polarised): 1.7 min on 16 vCPUs (Intel Xeon).", "r²SCAN+SOC single point with density of states (28 atoms, 54 k-points, 432-point k-mesh for the density of states): 4.3 min on 16 vCPUs (Intel Xeon).", "Together these used 3.6 vCPU-hours."]}}